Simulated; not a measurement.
{"formula": "YPtAl2", "space_group": "Cmcm", "property": "orbital make-up of the electronic states", "method": {"name": "r²SCAN, with Löwdin's projections of the states", "program": "our DFT code", "known_error": "In our tests on 61 crystals, our DFT code and VASP agreed within 0.05 eV on a centre and 1 point on a share nine times in ten, but another choice of orbitals often changes a share by 10 to 60% of itself, and typically moves a centre by 0.1 eV, or by 0.3 for an early metal's d and 0.7 for a metal's p."}, "notes": ["Our DFT code projects the states on free atoms' orbitals, made orthogonal by Löwdin's method, and our own script averages over energy, so counts and shares are approximate.", "A shell's centre is the mean energy of the middle 80% of its filled states, over all its element's atoms, and its marks are the means around their 10% and 90% points. Its count includes its share of the bonds, so a formally empty shell has one too.", "Energies are from the Fermi level, and states are counted down to −12 eV, or −17 for Y 4d and Al 3p. A shell may have gaps between its marks, so its centre is a mean and needn't be a level. Weight in a distant band can pull a mark far out, and the centre too.", "Densities of states are of both spins, and are converged to about 5%, except beside narrow peaks and in dips. Those at the Fermi level are averaged over about 0.1 eV, so beside a steep edge they take in its tail.", "The rest of the states lies in shells that aren't named, such as most elements' outer s, or in no orbital, as between the atoms. Most metals' empty p shells aren't projected on, so their neighbours' counts and shares take in part of that weight.", "The d shell of Y is wide enough to take in part of the neighbours' states, so its weight in the filled states and at the Fermi level can be too high.", "These states are calculated without spin–orbit coupling, which would split Pt 5d."], "values": {"filled_shells": {"Y 4d": {"electrons_per_atom": 2.1, "centre_eV": -2.41, "lower_mark_eV": -6.1, "upper_mark_eV": -0.3}, "Pt 5d": {"electrons_per_atom": 9.0, "centre_eV": -4.12, "lower_mark_eV": -5.5, "upper_mark_eV": -2.5}, "Al 3p": {"electrons_per_atom": 2.3, "centre_eV": -3.05, "lower_mark_eV": -6.8, "upper_mark_eV": -0.5}}, "states_at_the_fermi_level_per_eV_per_atom": 0.33, "mean_states_per_eV_per_atom_in_ranges_from_the_fermi_level": {"−1.5 to 0 eV": 0.54, "−0.3 to 0 eV": 0.48, "0 to 0.3 eV": 0.27, "0 to 1.5 eV": 0.32}, "shares_at_the_fermi_level_percent": {"Y 4d": 42, "Al 3p": 37, "Pt 5d": 10, "the rest": 12}, "states_at_the_fermi_level_per_eV_per_atom_of_its_element": {"Y 4d": 0.55, "Pt 5d": 0.13, "Al 3p": 0.24}}, "structure": {"cell": {"a": 4.228, "b": 10.358, "c": 6.949}, "sites": [["Y", "4c", 0, 0.0683, 0.25], ["Pt", "4c", 0, 0.7874, 0.25], ["Al", "8f", 0, 0.3506, 0.0544]], "relaxed_in": "r²SCAN", "starting_structure": "a calculated one from the Alexandria database"}, "ground_state": {"method": "r²SCAN", "program": "our DFT code", "energy_above_hull_meV_per_atom": 0, "magnetic_order": "none"}, "notes_on_the_results": {"notes": ["Within 1.5 eV of the Fermi level the density of states, per eV and atom and averaged over about 0.1 eV, is highest (0.96) at the upper end of that range. Within 1.5 eV of the Fermi level it is lowest (0.19) at +0.75 eV."]}, "run_times": {"this_property": ["Our DFT code, r²SCAN single point with density of states (8 atoms, 405 k-points, 2,890-point k-mesh for the density of states): 21 s on 16 vCPUs (AMD EPYC)."]}}